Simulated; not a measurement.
{"formula": "MgInBi", "space_group": "F-43m", "property": "band gap", "method": {"name": "HSE06, without phonons or spin–orbit coupling, but for the values that name the coupling", "program": "dft", "known_error": "In our tests on 27 semiconductors to which it gave under 1 eV, HSE06 missed the measured gap by 0.2 eV on average."}, "notes": ["HSE06's band edges were sought on its k-mesh, at points where the ground state's bands lie at or near their edges, and where its own levels pointed to a narrower gap. So a place that symmetry doesn't fix is usually taken from those bands, and is only rough.", "The change that spin–orbit coupling makes to the gap is from HSE06 made self-consistent with it.", "In our tests on 16 gaps under 4 eV, HSE06 with the coupling was 0.2 eV narrower than measured on average, and it can be 1 eV narrower in an ionic crystal.", "Coordinates of k are in the reciprocal axes of the conventional cell."], "caution": "Some of these results are doubtful; see the notes after them.", "structure": {"cell": {"a": 7.022}, "sites": [["Mg", "4a", 0, 0, 0], ["In", "4c", 0.25, 0.25, 0.25], ["Bi", "4d", 0.75, 0.75, 0.75]], "relaxed_in": "r²SCAN+rVV10", "starting_structure": "a calculated one from the Alexandria database"}, "values": {"band_gap_eV": 0.07, "gap_type": "direct", "valence_top_at": "near k = (0.37, 0.37, 0)", "conduction_bottom_at": "near k = (0.37, 0.37, 0)", "least_direct_gap_eV": 0.07, "band_gap_with_spin_orbit_eV": 0.0}, "ground_state": {"method": "r²SCAN+rVV10", "program": "dft", "energy_above_hull_meV_per_atom": 96, "band_gap_eV": 0.0, "band_gap_with_spin_orbit_eV": 0.0, "magnetic_order": "none"}, "notes_on_the_results": {"notes": ["With the coupling, any gap is under 0.05 eV.", "The remaining notes are on the crystal's structure and ground state.", "Another structure of this formula, one from Alexandria in space group Pnma, lies 37 meV per atom below the crystal.", "The ground state's bands, in r²SCAN+rVV10, touch or overlap only slightly, and that functional can close a real gap."]}, "run_times": {"this_property": ["HSE06 single point with band energies, 4 runs (3 atoms, 6×6×6 k-mesh): from 12 s (bands at 5 k-points) to 24 s (bands at 11 k-points) on 16 vCPUs, summing to 61 s.", "HSE06+SOC single point with band energies (3 atoms, 6×6×6 k-mesh, bands at 2 k-points): 2.3 min on 16 vCPUs (Intel Xeon).", "Together these used 54 vCPU-minutes."]}}